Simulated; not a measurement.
{"formula": "TbScO3", "space_group": "Pnma", "property": "a lanthanide's 4f levels, the gap with them, and whether a valence holds", "method": {"name": "r²SCAN+U on the 4f shell, starting from the crystal as relaxed in r²SCAN", "program": "our DFT code", "settings": {"U": 5, "valence": 3}, "run_in": "r²SCAN+U, with Tb³⁺ and U = 5 eV", "in_general": "The crystal is recalculated, unmoved, with U on the 4f electrons, their spins usually parallel, without spin–orbit coupling or multiplets. Gaps are mostly too narrow: at U = 5 eV, EuO gets 0.3 eV in its measured cell, against 0.9 measured (Steeneken, arXiv:1203.6771), and less if relaxed without U. Trivalent ions' 4f levels lie too low against anions' states (empty ones by 1.5–2.5 eV in four oxides), widening Ce³⁺'s gaps. Our DFT code or VASP gives the states and their weights on the 4f shell, and our own scripts steer the shell to its valence and read the levels from those weights.", "caveats": ["This method tends to put a trivalent ion's 4f levels too low against an anion's states. At U = 5 eV, measured gaps put that error at 1.5 to 2.5 eV for the empty levels of four oxides. Filled levels seem at least as far off, and the error may be different beside other anions. The filled level here may really lie above the anion's states.", "The U of 5 eV was chosen here among published values, partly by the measured gaps of the lanthanides' sesquioxides, which may have included this crystal.", "Our PAW files hold the 4f electrons of Tb in the core, as those of a trivalent ion, so its 4f moments and levels are left out unless a method treats that shell by name."]}, "notes": ["Which orbitals are filled was chosen by a search in PBEsol+U, which doesn't prove that no filling is lower."], "structure": {"cell": {"a": 5.726, "b": 7.915, "c": 5.434}, "sites": [["Tb", "4c", 0.063, 0.25, 0.4802], ["Sc", "4a", 0, 0, 0], ["O", "4c", 0.4464, 0.25, 0.627], ["O", "8d", 0.1945, 0.5664, 0.6919]], "relaxed_in": "r²SCAN", "starting_structure": "a measured one from the Crystallography Open Database"}, "values": {"band_gap_with_the_4f_electrons_by_r²SCAN+U_in_eV": 4.85, "position_of_the_highest_filled_4f_level_by_r²SCAN+U_in_eV": -0.5, "position_of_the_lowest_empty_4f_level_by_r²SCAN+U_in_eV": 5.7, "whether_the_4f_shell_keeps_its_valence_in_r²SCAN+U": true}, "notes_on_the_results": {"notes": ["4f levels: our DFT code calculated the crystal again in r²SCAN+U, with U − J = 5 eV on Tb's 4f electrons, which are in the valence, without spin–orbit coupling and without moving an atom. It started Tb as Tb³⁺, 4f⁸, with all 4f spins parallel.", "The shell keeps that count. Its empty orbitals take 0.06 electrons more, by mixing with the neighbours' states.", "The highest filled 4f level is centred 0.5 eV below the top of the filled states that are less than half 4f, and the lowest empty one 5.7 eV above that top. This method tends to put a trivalent ion's 4f levels too low against an anion's states. At U = 5 eV, measured gaps put that error at 1.5 to 2.5 eV for the empty levels of four oxides. Filled levels seem at least as far off, and the error may be different beside other anions. The filled level here may really lie above the anion's states.", "Band gap with the 4f electrons: 4.85 eV, from states that are 0% 4f to states that are 22% 4f.", "The spin moment on Tb is 5.91 μB, and the net spin moment 6.00 μB per formula unit. By Hund's rules the free ion has an orbital moment too, which is left out here, and which adds to the spin, for J = 6 and gJ = 9.00 μB."]}, "run_times": {"this_calculation": ["Our DFT code, r²SCAN+U ground state and band edges, after a search of 4f occupations in PBEsol+U (20 atoms, 24 k-points, spin-polarised): 1.7 min on 16 vCPUs (AMD EPYC)."]}}